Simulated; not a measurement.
{"formula": "MgGeO3", "space_group": "R-3", "property": "lattice thermal conductivity", "of": {"temperature_K": 600}, "method": {"name": "the phonons' Boltzmann equation with three-phonon, four-phonon and isotope scattering, and wave-like tunnelling between branches, on forces from r²SCAN", "program": "The DFT code, phono3py 4.13 and FourPhonon 1.3, with our own scripts for the force constants", "known_error": "In our test of r²SCAN near 300 K on 44 crystals that are bonded in three dimensions, it lay typically 13% above single crystals' measured values and 50% above polycrystals', and one in ten was off by a factor of 2."}, "notes": ["The conductivity is a mean over directions, for the perfect lattice as it is at 0 K, whether or not that survives to this temperature.", "The force constants were fitted to the forces in 142 randomly displaced supercells, with Born charges found by perturbation theory with r²SCAN.", "The strongest bonds set the cubic forces' share, which says little of a loosely held atom.", "The carriers' medians are weighted by the heat that each mode carries, and that of the free path needn't be the product of the other two. These medians follow whichever modes still carry the heat, so more scattering can raise them.", "Branches are counted from the lowest at each wavevector.", "The phonons' mesh has 1,089 wavevectors, and a listed mode's share of the heat is that of all its equivalent wavevectors together. The modes nearest Γ also stand for the longer waves that the mesh misses, so their shares, and those of the lowest frequencies, depend on the mesh.", "Tunnelling between branches is in the conductivity, and is left out of the shares of the heat and of the medians. Tunnelling isn't calculated again for any figure in grains, with one isotope or without four-phonon scattering.", "The grains' walls are taken to scatter every phonon.", "Wavevectors q are in the reciprocal axes of the conventional cell.", "The remaining notes are on the crystal's structure and ground state.", "The measured crystal that matches it was made under high pressure, and may be only metastable at normal pressure.", "A real form can lie above another if it is made at high pressure or temperature. DFT can also misrank two forms, as r²SCAN puts rutile above anatase, and hcp Co above bcc.", "The gap in r²SCAN is typically 20 to 30% too narrow, by our tests."], "caution": "The crystal's structure or ground state is in some doubt; see the notes after the results.", "values": {"conductivity_W_per_m_K": 7.7, "conductivity_by_axis_W_per_m_K": {"a": 8.3, "b": 8.3, "c": 6.6}, "isotopically_pure_conductivity_W_per_m_K": 7.8, "conductivity_in_100_nm_grains_W_per_m_K": 5.6, "lattice_thermal_diffusivity_mm2_per_s": 2.0, "isochoric_heat_capacity_MJ_per_m3_K": 3.87, "heat_carriers": {"median_free_path_nm": 24, "median_speed_km_per_s": 4.3, "median_lifetime_ps": 4.8, "percent_of_heat_capacity_that_carries_half_the_heat": 0.67}, "frequency_below_which_heat_is_carried_cm-1": {"50%": 99, "90%": 300}, "percent_of_heat_by_frequency_cm-1": {"0 to 50": 9, "50 to 100": 42, "100 to 150": 23, "150 to 200": 9, "200 to 250": 3, "250 to 300": 5, "300 to 350": 3, "350 to 400": 2, "over 400": 4}, "percent_of_heat_by_branch": {"1": 20, "2": 33, "3": 29, "4": 1, "5": 2, "6": 2, "7 to 30": 14}, "modes_that_carry_the_most_heat": [{"branch": 3, "at": "q = (1/11, 0, 0)", "equivalent_wavevectors": 6, "frequency_cm-1": 62, "speed_km_per_s": 8.6, "lifetime_ps": 22, "percent_of_heat": 8.8}, {"branch": 2, "at": "q = (1/11, 0, 1/3)", "equivalent_wavevectors": 6, "frequency_cm-1": 54, "speed_km_per_s": 5.0, "lifetime_ps": 31, "percent_of_heat": 4.1}, {"branch": 2, "at": "q = (1/11, 0, 0)", "equivalent_wavevectors": 6, "frequency_cm-1": 36, "speed_km_per_s": 5.1, "lifetime_ps": 27, "percent_of_heat": 3.8}, {"branch": 3, "at": "q = (0, 0, 1/3)", "equivalent_wavevectors": 2, "frequency_cm-1": 64, "speed_km_per_s": 7.7, "lifetime_ps": 22, "percent_of_heat": 3.1}, {"branch": 2, "at": "q = (0, 1/11, 1/3)", "equivalent_wavevectors": 6, "frequency_cm-1": 54, "speed_km_per_s": 4.9, "lifetime_ps": 24, "percent_of_heat": 3.0}, {"branch": 1, "at": "q = (1/11, 0, 0)", "equivalent_wavevectors": 6, "frequency_cm-1": 29, "speed_km_per_s": 4.1, "lifetime_ps": 28, "percent_of_heat": 2.6}, {"branch": 1, "at": "q = (0, 1/11, 1/3)", "equivalent_wavevectors": 6, "frequency_cm-1": 51, "speed_km_per_s": 5.1, "lifetime_ps": 16, "percent_of_heat": 2.2}, {"branch": 3, "at": "q = (1/11, 0, 1/3)", "equivalent_wavevectors": 6, "frequency_cm-1": 84, "speed_km_per_s": 7.6, "lifetime_ps": 6.0, "percent_of_heat": 1.9}], "heat_capacity_weighted_anharmonic_linewidth_percent_of_frequency": 2.7, "cubic_forces_at_classical_thermal_displacements_percent_of_harmonic": 17, "four_phonon_percent_of_heat_carrying_phonons_scattering": 6, "tunnelling_percent_of_conductivity": 9}, "structure": {"cell": {"a": 4.943, "c": 13.749}, "sites": [["Mg", "6c", 0, 0, 0.1415], ["Ge", "6c", 0, 0, 0.3463], ["O", "18f", 0.0175, 0.3759, 0.9227]], "relaxed_in": "r²SCAN", "starting_structure": "a measured one from the Crystallography Open Database"}, "ground_state": {"method": "r²SCAN", "program": "dft", "energy_above_hull_meV_per_atom": 9, "magnetic_order": "none"}, "notes_on_the_results": {"notes": ["The conductivity would be 6% higher without four-phonon scattering, and unchanged in the relaxation-time approximation.", "Our own correction for the longest sound waves, which phono3py's mesh samples poorly, gives 13% of the conductivity.", "A separate calculation of its harmonic spectrum, by frozen waves, found no imaginary mode at its own wavevectors.", "The remaining notes are on the crystal's structure and ground state.", "The crystal lies 9 meV per atom above another structure of this formula, a measured one (COD 9000963) in space group C2/c."]}, "run_times": {"this_property": ["Drawing of randomly displaced supercells: 2 s on 4 vCPUs (AMD EPYC).", "r²SCAN single point, 124 runs: from 8 s (30 atoms, 12 k-points) to 22 s (50 atoms, 9 k-points) on 4 vCPUs (AMD EPYC), summing to 31 min.", "r²SCAN single point, 22 runs (50 atoms, 12 k-points): 7 to 12 s each on 16 vCPUs, summing to 3.2 min.", "r²SCAN DFPT permittivity and Born charges with their ground state (10 atoms, 100 k-points, 100-point k-mesh for the density and further k-points of its own for the field's response): 8 s on 16 vCPUs (AMD EPYC).", "phono3py and FourPhonon, phonon Boltzmann transport with three-phonon scattering and randomly sampled four-phonon processes, after a fit of force constants to given forces (10 atoms, 1,089 three-phonon q-points): 6.0 min on 16 vCPUs (AMD EPYC).", "Together these used 4.6 vCPU-hours."]}}